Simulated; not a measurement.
{"formula": "Cd3BeTe4", "space_group": "I-42m", "property": "quasiparticle band gap", "method": {"name": "G₀W₀ from r²SCAN, without phonons or spin–orbit coupling, but for the values that name the coupling", "program": "dft", "known_error": "In our tests on 16 semiconductors with heavy atoms, none an oxide, G₀W₀ from r²SCAN missed the measured band gap by 0.2 eV on average without spin–orbit coupling, and by 0.13 with it."}, "notes": ["For the gap with spin–orbit coupling, each band edge is moved as the coupling moves it in r²SCAN.", "The DFT code gives the quasiparticle levels, and our own scripts extrapolate them in plane waves and k-points and interpolate them onto a denser mesh of k-points."], "structure": {"cell": {"a": 6.305, "c": 12.496}, "sites": [["Cd", "2a", 0, 0, 0], ["Cd", "4d", 0, 0.5, 0.25], ["Be", "2b", 0, 0, 0.5], ["Te", "8i", 0.2248, 0.2248, 0.3857]], "relaxed_in": "r²SCAN+rVV10", "starting_structure": "a calculated one from the Alexandria database"}, "values": {"band_gap_eV": 2.35, "gap_type": "direct", "valence_top_at": "Γ", "conduction_bottom_at": "Γ", "least_direct_gap_eV": 2.35, "numerical_error_eV": 0.07, "quasiparticle_weight_at_valence_top": 0.78, "quasiparticle_weight_at_conduction_bottom": 0.8, "gap_between_the_same_states_in_r²SCAN_eV": 1.72, "gap_between_the_same_states_with_bare_exchange_eV": 7.2, "band_gap_with_spin_orbit_eV": 2.09, "least_direct_gap_with_spin_orbit_eV": 2.09}, "ground_state": {"method": "r²SCAN+rVV10", "program": "dft", "energy_above_hull_meV_per_atom": 15, "band_gap_eV": 1.68, "band_gap_with_spin_orbit_eV": 1.41, "magnetic_order": "none"}, "notes_on_the_results": {"notes": ["G₀W₀ starts from r²SCAN without rVV10, whose gap on this structure is 1.72 eV.", "On 32 k-points, with the screening and the empty bands cut off at 100 eV, G₀W₀'s gap is an unconverged 2.25 eV. Extrapolating the mesh, from 16 and 32 points, changes that by +0.06 eV. Extrapolating the basis, by runs with harder PAW files and cutoffs of up to 260 eV on a coarser mesh, and by a remainder that is fitted to higher cutoffs in small cells, changes it by +0.05 eV. The numerical error is about ±0.07 eV, mostly from the basis."]}, "run_times": {"this_property": ["G₀W₀@r²SCAN quasiparticle energies with their ground state, 5 runs (8 atoms): from 13 s (4 k-points, 627 bands, 100 eV screening cutoff) to 60 s (32 k-points, 627 bands, 100 eV screening cutoff) on 4 vCPUs (AMD EPYC), summing to 3.0 min.", "G₀W₀@r²SCAN quasiparticle energies with their ground state (8 atoms, 4 k-points, 2,428 bands, 260 eV screening cutoff): 40 s on 16 vCPUs (AMD EPYC).", "r²SCAN+rVV10 single point with band energies (8 atoms, 36 k-points, bands at 5 k-points): 6 s on 4 vCPUs (AMD EPYC).", "r²SCAN single point, 2 runs (8 atoms): 8 s (36 k-points) and 11 s (147 k-points) on 4 vCPUs (AMD EPYC).", "r²SCAN single point with band energies, 2 runs (8 atoms, 36 k-points): 7 s (bands at 3 k-points) and 16 s (bands at 39 k-points) on 4 vCPUs (AMD EPYC).", "r²SCAN+SOC single point with band energies (8 atoms, 36 k-points, with a search for the band edges over many further k-points): 11 s on 16 vCPUs (AMD EPYC).", "Together these used 29 vCPU-minutes."]}}